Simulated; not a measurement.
{"step": "AlH2* → AlH* + H*", "face": "RuAl(100)", "about": "Part of a network of reactions for the thermal atomic layer deposition of RuAl on itself. The slab was cut from the crystal at rev-vdW-DF2's lattice (a = 2.993 Å), and is 8.8 Å thick, with its lowest 57% of atoms held and Al outermost. In rev-vdW-DF2 it had the lowest surface energy of 8 endings of 5 low-index faces that aren't polar, each in its smallest cell, at chemical potentials midway between those of the film's equilibria with its two neighbouring solids. In rev-vdW-DF2's tests of this slab with Cl, CO and an adatom, a finer k-mesh than the energies' moved an energy of adsorption by up to 0.02 eV (0.9%), a wider cell (where the site was the same) by 0.02 eV (0.9%), and more held layers by 0.02 eV (1.2%), where the percentages are of those energies' mean size.", "method": "Plane-wave PAW DFT in our DFT code. rev-vdW-DF2 made the structures and vibrations, from starts that learned potentials proposed, and r²SCAN+rVV10, optB88-vdW and RPBE are single points on those structures. optB88-vdW is close kin to rev-vdW-DF2, so their agreement shows little, and RPBE has no dispersion, so it binds large fragments too weakly. A star marks what is adsorbed. Each fragment is alone in its cell on a clean face, where a film that grows is crowded and rough. Energies are electronic, with no zero-point energy unless they say so. The slab is Al48Ru36, with its lowest 48 atoms held, in a cell of 1.07 nm² by 25 Å, with a dipole correction. Its k-mesh is 2×2 shifted for structures and 3×3 for energies, which are extrapolated from a Gaussian smearing of 0.2 eV. Each energy had a search for lower electronic states. rev-vdW-DF2's also tested for a magnet, and the other methods have spin only where it found one. Wavenumbers are with the slab held still, so by the reduced mass the stretch of a bond to one of its atoms is too low, by up to about half where that atom is much the lighter. Reactants and products are each at their lowest found, and apart, from runs that aren't among those timed here. Atoms count as bonded within 1.22 times the sum of their covalent radii plus 0.1 Å, and hollows of different stacking aren't told apart.", "search": "The learned potential PET-MAD began 18 scans and 40 guesses with the bonds half made, and refined the lowest, which it also tried at 24 other places. Another learned potential climbed from 32 copies of the lowest tops. DFT tried 3 of the lowest paths, and a lower one may exist. Moves between sites and conformers are taken to be faster than the step. One calculator jumped between all these structures, which is the likely cause of any warning on its trajectory's energy.", "known_errors": ["Against 15 barriers of small molecules on Ru, Rh, Ir and NiAl, derived from measurements (three are those of functionals that match molecular beams, one of them RPBE), the mean absolute error was 0.41 eV (46% of the mean size) in rev-vdW-DF2, 0.50 (55%) in r²SCAN+rVV10, 0.35 (39%) in optB88-vdW and 0.16 (18%) in RPBE. On average rev-vdW-DF2 put the 7 from the gas 0.56 eV (77%) too low, the 5 splittings on the surface 0.29 eV (31%) too low and the 3 recombinations 0.28 eV (22%) too high. In rev-vdW-DF2, 29 differences between them of over 0.2 eV (0.87 on average) were 58% off, and 86% had the right sign. So rev-vdW-DF2 missed our pass mark (0.2 eV and 25%, with differences under 50% off and 85% right in sign). RPBE met it. Trends between faces are barely tested. No measured case had a halogen, a precursor or a large ligand, or was on Mo or a silicide.", "In all 26 whole reactions that were checked against tabulated enthalpies (of metal halides, carbonyls and RuO₄), all four methods put the way from the gaseous precursor to the film too far uphill, by a mean 1.6 to 1.9 eV a molecule (47% to 57% of the mean size). Their spread doesn't show this error, and how it's shared among the steps is unknown.", "A random 162 steps were searched again on PET-MAD alone, about three times as hard and from another seed. In rev-vdW-DF2 its top was over 0.1 eV lower (about 14% of a typical barrier) in 24, and that much higher in 11. Only 10 of the lower ones were converged saddles that lead to the products, and those were at most 0.5 eV lower.", "As a test of the program alone, VASP made r²SCAN+rVV10 single points on the same structures for 1099 steps of smaller fragments without spin. Its barriers differed from our DFT code's by a mean 0.004 eV (0.6% of their mean size), and by at most 0.03."], "outcome": "The top is a saddle that was converged on DFT's forces, with a negative curvature along its mode. DFT relaxations from its two sides gave the structures before and after it. Those could stop at 0.05 eV/Å, so either may be a shelf and no true minimum.", "top_above_the_reactants_eV": {"rev-vdW-DF2": 0.82, "r²SCAN+rVV10": 1.06, "optB88-vdW": 0.75, "RPBE": 0.86, "range": "0.31 eV, 36% of their mean size (0.31 eV without RPBE)"}, "reaction_energy_eV": {"rev-vdW-DF2": 0.51, "r²SCAN+rVV10": 0.71, "optB88-vdW": 0.47, "RPBE": 0.43, "range": "0.28 eV, 53% of their mean size (0.24 eV without RPBE)", "signs": "agree"}, "rates": {"about": "By transition-state theory, at kT/h over the highest in free energy of the top and the two sides, with no tunnelling, diffusion or count of equivalent paths. Where two fragments meet, a constant is per site, and is to be multiplied by both coverages. The adsorbate's atoms vibrate harmonically on a rigid slab, with imaginary modes and those under 50 cm⁻¹ raised to that, which understates the entropy of what is loosely bound.", "°C": [200, 300, 400], "forward": {"rev-vdW-DF2_zero_point_change_to_the_top_eV": -0.03, "rev-vdW-DF2_prefactor_over_the_top_at_300_°C_per_s": "6.6e+12", "log10_rate_constant_per_s": {"rev-vdW-DF2": [4.4, 5.9, 7.0], "r²SCAN+rVV10": [1.9, 3.8, 5.2], "optB88-vdW": [5.2, 6.6, 7.5], "RPBE": [4.0, 5.6, 6.7], "range": [3.3, 2.8, 2.3], "range_without_RPBE": [3.3, 2.8, 2.3]}}, "backward": {"rev-vdW-DF2_zero_point_change_to_the_top_eV": 0.0, "rev-vdW-DF2_prefactor_over_the_top_at_300_°C_per_s": "2.9e+12", "log10_rate_constant_per_s": {"rev-vdW-DF2": [9.2, 9.8, 10.2], "r²SCAN+rVV10": [8.8, 9.5, 9.9], "optB88-vdW": [9.5, 10.0, 10.4], "RPBE": [7.9, 8.7, 9.3], "range": [1.6, 1.3, 1.1], "range_without_RPBE": [0.7, 0.5, 0.5]}}}, "in_rev-vdW-DF2": {"apart": {"AlH2*": "Al to 4 Al and 1 Ru; H to 1 Al (×2)", "AlH*": "Al to 4 Al; H to 1 Al", "H*": "H to 1 Al"}, "along_the_path": {"before": {"eV_against_the_top_on_the_structures_mesh": -0.82, "parting_Al1–H3_Å": 1.76, "bonded": "Al to 4 Al and 1 Ru; H to 1 Al (×2)"}, "top": {"eV_against_the_top_on_the_structures_mesh": 0.0, "parting_Al1–H3_Å": 3.61, "bonded": "Al to 2 Al; H to 1 Al (×2)"}, "after": {"eV_against_the_top_on_the_structures_mesh": -0.22, "parting_Al1–H3_Å": 4.74, "bonded": "Al to 4 Al; H to 1 Al (×2)"}}, "at_the_top": {"bonds_to_the_slab_Å": {"Al1–Al(s)": [2.6, 2.79], "H2–Al(s)": [1.76], "H3–Al(s)": [1.63]}, "own_bonds_Å": {"Al1–H2": 1.73}, "bader_charge_e": -1.23, "bader_charges_e": {"Al1": 0.41, "H2": -0.88, "H3": -0.76}, "work_function_eV": {"clean": 3.36, "with_it": 3.91}, "largest_move_of_a_slab_atom_Å": 0.3, "wavenumbers_cm-1": "63i 175 188 481 491 513 1121 1393 1674", "structure_Å": "Al1 0.00 0.00 2.23; H2 0.79 1.49 1.85; H3 -1.70 3.17 1.92; Al(s) -0.95 -1.00 0.02; Al(s) 0.81 1.61 0.09; Al(s) -1.72 3.20 0.30"}}, "run_times": ["a search for a fragment's poses with the learned potential PET-MAD (87 atoms): 133 s on 16 vCPUs (AMD EPYC).", "a search for a step's saddles with the learned potential PET-MAD (87 atoms): 518 s on 16 vCPUs (AMD EPYC).", "rev-vdW-DF2 search for a saddle and its ends in our DFT code, with the learned potential PET-MAD choosing the steps, 2 runs (87 atoms): 315 to 713 s each on 16 vCPUs (AMD EPYC).", "rev-vdW-DF2 relaxation of a slab in our DFT code (84 atoms): 28 s on 16 vCPUs (AMD EPYC).", "rev-vdW-DF2 single point on a slab in our DFT code, with a search for lower electronic states, 3 runs (84 to 87 atoms): 19 to 333 s each on 16 vCPUs (AMD EPYC).", "r²SCAN+rVV10 single point on a slab in our DFT code, with a search for lower electronic states, 2 runs (84 to 87 atoms): 89 to 182 s each on 16 vCPUs (AMD EPYC).", "optB88-vdW single point on a slab in our DFT code, with a search for lower electronic states, 2 runs (84 to 87 atoms): 42 to 58 s each on 16 vCPUs (AMD EPYC).", "RPBE single point on a slab in our DFT code, with a search for lower electronic states, 2 runs (84 to 87 atoms): 21 to 37 s each on 16 vCPUs (AMD EPYC).", "searches for saddles and their ends with a learned potential, and not DFT (87 atoms): 20 s on one shared H100.", "rev-vdW-DF2 force constants of an adsorbate by finite differences in our DFT code (87 atoms): 234 s on 16 vCPUs (AMD EPYC)."]}